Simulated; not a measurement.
{"formula": "RbNaSO4", "space_group": "P2_1/m", "property": "spin–orbit splittings at the band edges", "method": {"name": "r²SCAN with spin–orbit coupling", "program": "dft", "known_error": "In our tests on 11 semiconductors with no atom heavier than tellurium, r²SCAN's split-off energies were typically 5% under the measured ones (in Carrier and Wei, arXiv:cond-mat/0403409), while its gaps are usually too narrow, and its spin splittings have had only one test against measurement (Sakano et al., arXiv:1205.3005)."}, "notes": ["The bands, and so the gap, were made self-consistent with spin–orbit coupling, with no atom moved.", "The crystal has an inversion, which with time reversal keeps every level twofold, so no band's spins are split.", "Coordinates of k are in the reciprocal axes of the conventional cell.", "The remaining notes are on the crystal's structure and ground state.", "The gap in r²SCAN is typically 20 to 30% too narrow, by our tests."], "values": {"r²SCAN_gap_without_the_coupling_eV": 5.94, "r²SCAN_gap_with_the_coupling_eV": 5.94, "valence_top_at": "zone-boundary point k = (0.5, 0, −0.5)", "conduction_bottom_at": "Γ", "valence_spin_splitting_meV": 0, "valence_spin_splitting_coefficient_α_eV_Å": 0, "conduction_spin_splitting_meV": 0, "conduction_spin_splitting_coefficient_α_eV_Å": 0}, "structure": {"cell": {"a": 4.996, "b": 5.53, "c": 7.712, "beta": 100.57}, "sites": [["Rb", "2e", 0.1912, 0.25, 0.1229], ["Na", "2e", 0.7864, 0.25, 0.4644], ["S", "2e", 0.3769, 0.25, 0.7063], ["O", "2e", 0.2816, 0.25, 0.51], ["O", "2e", 0.6782, 0.25, 0.7451], ["O", "4f", 0.2726, 0.029, 0.7797]], "relaxed_in": "r²SCAN", "starting_structure": "a calculated one from the Alexandria database"}, "ground_state": {"method": "r²SCAN", "program": "dft", "energy_above_hull_meV_per_atom": 13, "magnetic_order": "none"}, "notes_on_the_results": {"notes": ["Without the coupling, neither edge is a threefold level that lies clear of the other bands, so no split-off energy is given."]}, "run_times": {"this_property": ["r²SCAN+SOC single point with band energies (14 atoms, 40 k-points, with a search for the band edges over many further k-points): 9 s on 16 vCPUs (Intel Xeon)."]}}